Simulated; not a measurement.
{"title": "Al in place of Si, by its depth in H-covered 3C-SiC(001)-2×1", "sort": "surface segregation", "process": "epitaxy on 3C-SiC from the vapour, or its doping, pretreatment or contamination", "equation": "Al (deep) + Si (shallow) → Al (shallow) + Si (deep)", "surface": "H-covered 3C-SiC(001)-2×1: rows of dimers, eight to a cell, on the face that ends in Si. Each dangling bond bears H.", "series": [{"series": "surface segregation, as the dopant changes (its sublattice: Si sites; crystal: 3C-SiC; face: (001)-2×1; cover: H)", "what_changes": "the dopant", "here": "Al"}], "method": {"slab": "The slab has 14 atomic layers, and was built at the bulk's r²SCAN+rVV10 lattice constants. Its lowest two layers are held, as is the underside's ending of H. The top's reconstruction and cover were chosen, and weren't tested against others. The dopant was relaxed from the lattice's sites. No other form, such as an interstitial, was searched for. For this record DFT relaxed all but the 64 held atoms of the slab's 272 (AlSi₁₁₁C₁₁₂H₄₈), in a periodic cell of 12.31 by 12.31 Å at 90° (1.52 nm²) that is 30 Å high.", "dft": "Plane-wave PAW DFT in our DFT code, with a cutoff of 510 eV (around which the plane waves fade out), a 2×2 mesh of k-points shifted from Γ by 0.5 and 0.5 of a step, Gaussian smearing of 0.02 eV and a dipole correction. Each gas is one molecule in a box, at the same cutoff. Structures were converged on r²SCAN+rVV10's own forces, to 0.03 eV/Å unless a doubt says otherwise, by our optimiser, in which a learned potential only chooses the next point. Each energy is then a single point with a search for lower electronic states, magnetic ones included. The values in HSE06-D3(BJ), rev-vdW-DF2, RPBE and ωB97M-V are such single points on r²SCAN+rVV10's structures, and not those methods' own minima or saddles. RPBE has no dispersion term, so can put a state that dispersion binds, as it does a large adsorbed molecule, far too high.", "search": "Each slab was relaxed by DFT from the built lattice, with no search for rebuilt forms, so a lower form may exist."}, "known_errors": ["This sort of step missed our check against measurements. Against 6 measured segregation enthalpies on Si(001) and Ge(001), r²SCAN+rVV10 was off by 0.29 eV on average (53% of their mean size), and too low in 4. On the same structures the error was 0.30 eV (53%) in HSE06-D3(BJ), 0.26 eV (47%) in rev-vdW-DF2, 0.28 eV (51%) in RPBE. Of 9 differences over 0.3 eV between those cases, r²SCAN+rVV10 had the right sign in 8, and was off by 0.39 eV (72%) on average. The references are all one laboratory's, from growth that may not have reached equilibrium, and no compound was checked.", "On our structures, mostly of non-metals, VASP's single points repeated 133 of r²SCAN+rVV10's barriers to 0.008 eV on average (1% of their mean size), and 159 reaction energies to 0.012 eV (1%). A finer k-mesh moved such values by under 0.01 eV on average (under 1%), and by 0.17 eV at most.", "Segregation energies can depend more on the k-mesh than that average, where the dopant gives a carrier. A dopant can also give its carrier to the surface's own states, and its energy then needn't have levelled off by the deep reference's layer.", "Energies are electronic ones, extrapolated to no smearing, with no zero-point, thermal or entropy terms and no spin–orbit coupling. They hold for this slab and coverage, and the slab's size wasn't varied for this case."], "values": [{"quantity": "segregation energy to the top atomic layer", "definition": "The neutral slab's energy with the Al atom there, less that with it in the ninth atomic layer, so it's negative where the shallower site is favoured. There is one Al atom to 152 Å² of the face, so neither state is the dilute bulk's. In a covered site the Al atom starts bonded to that site's H.", "eV": {"r²SCAN+rVV10": -0.54, "HSE06-D3(BJ)": -0.88, "rev-vdW-DF2": -0.4, "RPBE": -0.39}, "agreement": "The slab's 3 methods with dispersion agree on the sign, and span 0.48 eV, or 89% of r²SCAN+rVV10's value. RPBE, without dispersion, has the same sign as r²SCAN+rVV10."}, {"quantity": "segregation energy to the third atomic layer (between the dimer rows)", "definition": "As for the value before, at this site.", "eV": {"r²SCAN+rVV10": -0.17, "HSE06-D3(BJ)": -0.27, "rev-vdW-DF2": -0.12, "RPBE": -0.12}, "agreement": "The slab's 3 methods with dispersion agree on the sign, and span 0.15 eV, or 88% of r²SCAN+rVV10's value. RPBE, without dispersion, has the same sign as r²SCAN+rVV10."}, {"quantity": "segregation energy to the third atomic layer (under a dimer row)", "definition": "As for the value before, at this site.", "eV": {"r²SCAN+rVV10": -0.41, "HSE06-D3(BJ)": -0.59, "rev-vdW-DF2": -0.31, "RPBE": -0.32}, "agreement": "The slab's 3 methods with dispersion agree on the sign, and span 0.28 eV, or 68% of r²SCAN+rVV10's value. RPBE, without dispersion, has the same sign as r²SCAN+rVV10."}, {"quantity": "segregation energy to the top atomic layer, with that site's H gone to the gas as ½ H₂", "definition": "The energy of the slab with a bare Al atom in its top layer and of half a H₂ molecule, less that of the wholly covered slab with the Al atom in the ninth atomic layer.", "eV": {"r²SCAN+rVV10": -0.57, "HSE06-D3(BJ)": -0.98, "rev-vdW-DF2": -0.55, "RPBE": -0.59}, "agreement": "The slab's 3 methods with dispersion agree on the sign, and span 0.43 eV, or 75% of r²SCAN+rVV10's value. RPBE, without dispersion, has the same sign as r²SCAN+rVV10."}], "notes": ["HSE06-D3(BJ)'s values are less sure, since the program warned of the state “Al in the third atomic layer (between the dimer rows)” and the state “Al in the ninth atomic layer” (gap may close)."], "states": {"about": "All of these are r²SCAN+rVV10's, unless a key names another method. An atom's number is its place in the cell, and a bonded neighbour is any atom within about 1.3 times the sum of the covalent radii, which at a saddle can be a mere contact. Bader's charges are left out where their basins were doubtful, and on a slab with covalent bonds between like atoms, where their signs can mislead. Löwdin's are on another scale, and are too positive by the electrons that their orbitals miss, as their mean shows. Atoms' moments are Hirshfeld's. A slab's gap and edges are those of the whole thin slab at its k-points, surface states and underside included, so they aren't the material's own. Those points omit Γ, so they can overstate even the slab's gap, and serve only to compare states. Where a molecule has no bound empty level, its LUMO is a state of its box. The dipole is the whole cell's, and is positive where its positive end is on top.", "each": [{"state": "Al in the top atomic layer", "formula": "AlSi₁₁₁C₁₁₂H₄₈", "forms_relaxed_by_dft": 1, "bonded_neighbours_Å": {"Al11": "H271 1.59, C23 1.96, C27 1.96, Si12 2.75"}, "loewdin_charges_e": {"Al11": 0.66, "mean of all atoms": 0.04}, "moments_muB": {"cell": 1.0, "Si12": 0.39, "Al11": 0.19}, "gap_eV": {"r²SCAN+rVV10": 1.35, "HSE06-D3(BJ)": 1.77}, "band_edges_from_the_vacuum_eV": {"r²SCAN+rVV10": {"highest_filled": -5.63, "lowest_empty": -4.29}, "HSE06-D3(BJ)": {"highest_filled": -5.91, "lowest_empty": -4.14}}, "dipole_e_Å": -0.94, "positions_Å": "Al11 6.30 6.16 20.93; Si12 9.05 6.16 20.77; C23 6.16 4.57 19.77; C27 6.16 7.74 19.77; H271 6.10 6.16 22.50"}, {"state": "Al in the third atomic layer (between the dimer rows)", "formula": "AlSi₁₁₁C₁₁₂H₄₈", "forms_relaxed_by_dft": 1, "bonded_neighbours_Å": {"Al38": "C58 1.98, C54 1.98, C23 1.99, C22 1.99"}, "loewdin_charges_e": {"Al38": 0.84, "mean of all atoms": 0.04}, "moments_muB": {"cell": 1.0}, "gap_eV": {"r²SCAN+rVV10": 0.21, "HSE06-D3(BJ)": 0.36}, "band_edges_from_the_vacuum_eV": {"r²SCAN+rVV10": {"highest_filled": -5.63, "lowest_empty": -5.42}, "HSE06-D3(BJ)": {"highest_filled": -5.85, "lowest_empty": -5.48}}, "dipole_e_Å": -0.79, "positions_Å": "C22 2.98 4.62 19.87; C23 6.25 4.62 19.87; Al38 4.62 4.62 18.74; C54 4.62 3.01 17.58; C58 4.62 6.22 17.58"}, {"state": "Al in the third atomic layer (under a dimer row)", "formula": "AlSi₁₁₁C₁₁₂H₄₈", "forms_relaxed_by_dft": 1, "bonded_neighbours_Å": {"Al39": "C59 1.96, C55 1.96, C24 2.05, C23 2.05, Si12 2.90, Si11 2.90, Si8 2.90, Si7 2.90"}, "loewdin_charges_e": {"Al39": 0.83, "mean of all atoms": 0.04}, "moments_muB": {"cell": 1.0}, "gap_eV": {"r²SCAN+rVV10": 0.34, "HSE06-D3(BJ)": 0.74}, "band_edges_from_the_vacuum_eV": {"r²SCAN+rVV10": {"highest_filled": -5.57, "lowest_empty": -5.23}, "HSE06-D3(BJ)": {"highest_filled": -5.92, "lowest_empty": -5.17}}, "dipole_e_Å": -0.79, "positions_Å": "Si7 6.46 3.06 20.80; Si8 8.93 3.06 20.80; Si11 6.46 6.17 20.79; Si12 8.93 6.17 20.79; C23 6.05 4.62 19.90; C24 9.34 4.62 19.90; Al39 7.69 4.62 18.68; C55 7.69 3.02 17.54; C59 7.69 6.21 17.54"}, {"state": "Al in the ninth atomic layer", "formula": "AlSi₁₁₁C₁₁₂H₄₈", "forms_relaxed_by_dft": 1, "bonded_neighbours_Å": {"Al139": "C122 1.97, C123 1.97, C151 1.99, C155 1.99"}, "loewdin_charges_e": {"Al139": 0.83, "mean of all atoms": 0.04}, "moments_muB": {"cell": 0.99}, "gap_eV": {"r²SCAN+rVV10": 0.07, "HSE06-D3(BJ)": 0.13}, "band_edges_from_the_vacuum_eV": {"HSE06-D3(BJ)": {"highest_filled": -6.1, "lowest_empty": -5.97}}, "dipole_e_Å": -0.91, "positions_Å": "C122 4.54 6.16 13.28; C123 7.77 6.16 13.29; Al139 6.16 6.16 12.16; C151 6.16 4.54 11.00; C155 6.16 7.77 11.00"}, {"state": "Al in the top atomic layer, without that site's H", "formula": "AlSi₁₁₁C₁₁₂H₄₇", "forms_relaxed_by_dft": 1, "bonded_neighbours_Å": {"Al11": "C23 1.93, C27 1.93, Si12 2.44, Si39 2.84, Si43 2.84"}, "loewdin_charges_e": {"Al11": 0.7, "mean of all atoms": 0.04}, "gap_eV": {"r²SCAN+rVV10": 2.39, "HSE06-D3(BJ)": 2.94}, "band_edges_from_the_vacuum_eV": {"r²SCAN+rVV10": {"highest_filled": -5.64, "lowest_empty": -3.25}, "HSE06-D3(BJ)": {"highest_filled": -5.95, "lowest_empty": -3.01}}, "dipole_e_Å": -0.78, "positions_Å": "Al11 6.55 6.16 20.75; Si12 8.99 6.16 20.87; C23 6.14 4.56 19.76; C27 6.14 7.75 19.76; Si39 7.69 4.61 18.65; Si43 7.69 7.70 18.65"}, {"state": "H₂ in the gas", "formula": "H₂", "bonded_neighbours_Å": {"H1": "H2 0.74"}, "loewdin_charges_e": {"H1": 0.04, "mean of all atoms": 0.04}, "homo_lumo_gap_eV": {"r²SCAN+rVV10": 10.91, "HSE06-D3(BJ)": 11.48}}]}, "run_times": ["r²SCAN+rVV10 relaxation in our DFT code, with the learned potential PET-MAD choosing the steps, 5 runs (271 to 272 atoms): 317 to 1,213 s each on 16 vCPUs (AMD EPYC 9755).", "r²SCAN+rVV10 single point in our DFT code, with a search for lower electronic states, 5 runs (271 to 272 atoms): 515 to 776 s each on 16 vCPUs (AMD EPYC 9755).", "r²SCAN+rVV10 relaxation of a molecule in our DFT code, with the learned potential PET-MAD choosing the steps (2 atoms): 15 s on 8 vCPUs (AMD EPYC).", "r²SCAN+rVV10 single point of a molecule in our DFT code, with a search for lower electronic states (2 atoms): 18 s on 8 vCPUs (AMD EPYC).", "rev-vdW-DF2 single point in our DFT code, with a search for lower electronic states, 5 runs (271 to 272 atoms): 389 to 1,268 s each on 16 vCPUs (AMD EPYC 9755).", "RPBE single point in our DFT code, with a search for lower electronic states, 5 runs (271 to 272 atoms): 290 to 1,253 s each on 16 vCPUs (AMD EPYC 9755).", "HSE06-D3(BJ) single point in our DFT code, with a search for lower electronic states, 5 runs (271 to 272 atoms): 31 to 42 s each on one H100.", "ωB97M-V single point in our DFT code, with a search for lower electronic states, 2 runs (271 to 272 atoms): 125 to 138 s each on one H100.", "rev-vdW-DF2 single point of a molecule in our DFT code, with a search for lower electronic states (2 atoms): 9 s on 8 vCPUs (AMD EPYC).", "RPBE single point of a molecule in our DFT code, with a search for lower electronic states (2 atoms): 6 s on 8 vCPUs (AMD EPYC).", "HSE06-D3(BJ) single point of a molecule in our DFT code, with a search for lower electronic states (2 atoms): 9 s on 8 vCPUs (AMD EPYC).", "ωB97M-V single point of a molecule in our DFT code, with a search for lower electronic states (2 atoms): 22 s on 8 vCPUs (AMD EPYC)."]}